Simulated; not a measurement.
{"material": "amorphous Zn₄₀B₂₄Ge₁₈Si₁₈ oxide", "nominal_atomic_percent": {"B": 9.68, "Ge": 7.26, "O": 59.68, "Si": 7.26, "Zn": 16.13}, "how_its_cells_were_made": "The learned potential PET-MAD-S 1.6 cooled 6 melts of about 99 atoms (starting temperature 3000 to 3800 K) at 82 to 110 K/ps, with its pressure corrected to DFT's, to 45% of their starting temperature, and then to 300 K in a few ps. VASP, in r²SCAN+rVV10 without spin, then relaxed each glass's atoms and volume at 0 K. Springs kept the hot anions from pairing. So fast a quench leaves more disorder than a real glass has, and the composition may really crystallise or unmix.", "cell": "Number 1 of 6. One cell's values scatter about the glass's.", "atoms_in_the_cell": {"B": 10, "Ge": 7, "O": 59, "Si": 7, "Zn": 16}, "structure": {"method": "A learned potential's quench, last relaxed in r²SCAN+rVV10 by our DFT code.", "cubic_cell_side_angstrom": 10.609, "positions_angstrom": {"B": [[4.33, 2.36, 3.79], [8.16, 10.53, 9.82], [2.97, 2.65, 7.11], [7.97, 7.41, 1.79], [8.79, 8.55, 5.93], [9.7, 5.74, 1.42], [4.52, 8.02, 3.67], [1.59, 4.45, 5.96], [1.02, 7.34, 2.19], [8.19, 3.6, 1.1]], "Ge": [[6.58, 1.05, 8.09], [5.82, 6.35, 8.69], [2.9, 3.09, 1.6], [0.65, 6.87, 5.01], [3.4, 8.57, 1.08], [7.91, 1.27, 5.22], [0.52, 4.56, 8.62]], "O": [[4.84, 5.73, 10.01], [2.31, 7.17, 1.46], [4.61, 7.96, 2.32], [9.71, 5.98, 4.85], [0.86, 0.28, 7.8], [8.78, 6.73, 0.89], [7.94, 2.79, 4.43], [3.39, 3.24, 8.28], [6.79, 1.77, 6.52], [1.76, 5.58, 9.3], [3.15, 1.31, 6.97], [3.32, 2.03, 2.91], [1.68, 7.3, 6.38], [7.07, 7.52, 9.08], [0.24, 0.45, 2.88], [0.62, 4.76, 6.87], [9.53, 5.3, 9.03], [8.67, 3.35, 7.6], [5.81, 10.54, 2.23], [5.67, 2.21, 9.02], [7.94, 7.0, 3.08], [6.89, 5.05, 8.04], [4.89, 9.18, 0.17], [8.52, 2.27, 1.3], [4.1, 7.0, 4.46], [7.24, 8.44, 1.34], [2.43, 3.38, 6.1], [9.38, 4.45, 1.37], [3.3, 0.93, 9.66], [1.68, 5.2, 4.82], [6.97, 4.13, 1.77], [7.02, 0.01, 10.56], [3.19, 4.76, 1.93], [0.36, 8.59, 1.64], [3.03, 9.33, 7.38], [8.42, 9.35, 6.96], [5.71, 10.18, 8.0], [8.23, 0.89, 8.78], [1.28, 7.6, 3.58], [10.03, 8.58, 5.35], [7.13, 5.27, 4.88], [2.62, 9.93, 1.92], [0.26, 6.15, 1.92], [5.03, 7.26, 7.43], [7.67, 3.85, 10.21], [4.68, 3.65, 4.07], [1.84, 10.36, 5.28], [1.38, 2.67, 0.93], [7.21, 10.47, 4.46], [7.8, 7.64, 5.6], [10.61, 7.88, 8.76], [4.15, 3.07, 0.25], [0.46, 2.83, 8.84], [2.64, 8.5, 9.95], [9.07, 9.56, 9.83], [9.53, 1.0, 5.81], [5.04, 1.3, 4.33], [0.63, 0.12, 0.34], [4.92, 9.18, 4.37]], "Si": [[2.18, 10.6, 6.79], [6.24, 9.64, 0.97], [8.18, 6.43, 4.56], [8.19, 4.35, 8.79], [1.0, 10.12, 1.82], [4.12, 2.29, 9.41], [5.69, 10.52, 3.83]], "Zn": [[0.08, 10.4, 4.71], [8.9, 7.42, 9.59], [3.43, 5.29, 3.8], [2.88, 5.75, 0.25], [9.94, 1.81, 7.56], [6.57, 3.86, 3.56], [3.58, 7.86, 6.15], [1.82, 7.38, 8.32], [5.77, 4.33, 0.36], [4.01, 9.76, 9.02], [7.66, 3.91, 6.09], [0.64, 8.86, 10.26], [10.03, 9.6, 7.99], [1.41, 1.44, 9.83], [10.28, 2.02, 1.7], [6.63, 8.59, 7.4]]}}, "density": {"method": "The volume that VASP's r²SCAN+rVV10 gave after the learned potential's quench.", "known_error": "It was 4% from the measured density (root mean square) in 45 oxide glasses and dense films.", "g_per_cm3": 3.9}, "thermal_conductivity": {"method": "Calculated by the harmonic theory of Allen and Feldman, in r²SCAN+rVV10 without spin, by our plane-wave PAW DFT code. That relaxed the cell's atoms again at its volume, to 0.003 eV/Å, and found its force constants by perturbation theory, at 500 eV and Γ. They were interpolated to 4×4×4 wavevectors, with the long-ranged forces of the Born charges. A mode's diffusivity sums its couplings to the others by the heat flux, and we gave that sum's delta function a Gaussian's standard deviation of 1.3 meV, which is four spacings of the lower half of the modes. The modes have Bose–Einstein statistics, and the structure is frozen at every temperature. Anharmonicity, the long free paths of sound waves, any electrons' heat and a film's interfaces are left out.", "known_error": "It usually reads low, and it failed its check on films. For about 55 bulk oxide glasses at room temperature, it gave a median 0.8 of the measured value, and 0.65 to 1.1 for eight in ten. About a quarter of those were measured as diffusivities, which we multiplied by our own heat capacities. For 19 oxide and nitride films the median was 0.8 too, but that range was 0.5 to 1.6, and it predicted the changes between one laboratory's films no better than assuming none. In–Zn and In–Ga–Zn oxides read 0.45 to 0.75, and no oxide of Hf or Zr could be checked. Other temperatures are nearly unchecked, and the cold values can be much lower still, as Si₃N₄'s was at 100 K.", "at_300_k_w_per_m_k": 0.61, "along_x_y_and_z_at_300_k_w_per_m_k": [0.589, 0.594, 0.648], "by_temperature_w_per_m_k": {"100 K": 0.375, "150 K": 0.473, "200 K": 0.535, "250 K": 0.578, "300 K": 0.61, "400 K": 0.653, "500 K": 0.68, "600 K": 0.697}}, "dielectric_response": {"method": "Perturbation theory in r²SCAN+rVV10 by our DFT code, on a shifted 2×2×2 mesh, with the ions' part from the harmonic modes at Γ. One soft mode can dominate that part in a cell.", "known_error": "These weren't themselves checked against measurements. In 356 oxide cells both constants were a median 2% above those of a method in VASP, whose static constant erred by about 25% against measured oxides. That one was 1.6 to 1.8 times too high for five of nine films with much La or Zr, and only 0.4 to 0.6 of the four highest measured constants, those of Nb₂O₅, SrTa₂O₆, LaLuO₃ and a bismuth borate.", "electronic_dielectric_constant": 2.96, "static_dielectric_constant": 8.01, "mean_born_charges_e": {"B": 2.31, "Ge": 3.34, "O": -1.75, "Si": 3.28, "Zn": 2.12}}, "run_times": ["r²SCAN+rVV10 relaxation, perturbation theory with a field and Allen–Feldman sums in our DFT code (99 atoms): 435 s on 16 vCPUs (AMD EPYC)."]}